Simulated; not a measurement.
{"formula": "Zr3Ru4In", "space_group": "R-3m", "property": "plasma frequency and Fermi velocity", "method": {"name": "r²SCAN", "program": "The DFT code and BoltzTraP2 26.3.1", "known_error": "In our tests on 28 metals, its plasma frequencies missed the measured ones by 13% in the median and were mostly too high, most of all in the magnets Fe and FeSn, at 1.7 and 2.6 times the measured."}, "notes": ["BoltzTraP2 interpolated the bands from 144 irreducible k-points. The sums over the Fermi surface are at 300 K, without spin–orbit coupling. The plasma frequency is Drude's, unscreened. All electrons are taken to have one mean free path λ, which isn't calculated. Correlations that make electrons heavier are left out."], "values": {"plasma_frequency_eV": 4.04, "rms_fermi_velocity_1e5_m_per_s": 4.78, "resistivity_times_mean_free_path_1e-16_ohm_m2": 16.2, "lowest_plasma_frequency_eV": 3.94, "highest_plasma_frequency_eV": 4.23, "resistivity_times_mean_free_path_along_best_axis_1e-16_ohm_m2": 14.6, "resistivity_times_mean_free_path_along_worst_axis_1e-16_ohm_m2": 17.2}, "structure": {"cell": {"a": 4.588, "c": 22.378}, "sites": [["Zr", "3a", 0, 0, 0], ["Zr", "6c", 0, 0, 0.246], ["Ru", "6c", 0, 0, 0.1213], ["Ru", "6c", 0, 0, 0.3731], ["In", "3b", 0, 0, 0.5]], "relaxed_in": "r²SCAN", "starting_structure": "a calculated one from the Alexandria database"}, "ground_state": {"method": "r²SCAN", "program": "dft", "energy_above_hull_meV_per_atom": 0, "magnetic_order": "none"}, "notes_on_the_results": {"notes": ["The plasma frequency is 3.94 eV in the ab plane and 4.23 along c, with a root mean square of 4.04. On their own k-mesh, these sums have 0.47 states per eV and atom at the Fermi level.", "The resistivity times λ is 17.2 × 10⁻¹⁶ Ω m² in the ab plane and 14.6 along c, with a harmonic mean of 16.2."]}, "run_times": {"this_property": ["r²SCAN single point with band energies, 2 runs (8 atoms, 392 k-points): 18 s (bands at 144 k-points) and 22 s (bands at 58 k-points) on 4 vCPUs (AMD EPYC).", "r²SCAN single point with band energies (8 atoms, 392 k-points, bands at 320 k-points): 8 s on 16 vCPUs (AMD EPYC).", "BoltzTraP2, band interpolation and Boltzmann transport, 2 runs (8 atoms, 3 bands): 5 s (58 irreducible k-points) and 6 s (144 irreducible k-points) on 4 vCPUs (AMD EPYC).", "Together these used 5.5 vCPU-minutes."]}}